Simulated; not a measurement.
{"conductor": "Cu (fcc)", "boundary": "Σ19 (331)[1-10] symmetric tilt boundary", "disorientation_deg": 26.5, "guest": "H", "series": ["The resistance that guests add to the Σ19 (331)[1-10] symmetric tilt boundary of Cu (fcc)", "The resistance that H adds to conductors' grain boundaries"], "method": "Landauer transmission at zero bias between two semi-infinite perfect crystals, from plane-wave PAW DFT in our DFT code, in r²SCAN, PBEsol and LAK (the meta-GGA of Lebeda, Aschebrock and Kümmel), all on one structure. The junction's potential comes from a slab of 131 atoms, with about 15 Å or more of each crystal, k-points that span 38 Å or more, a Gaussian smearing of 0.1 eV and no search for lower electronic states. Each crystal's potential comes from a bulk run of its own. The plane waves fade out smoothly around 510 eV in r²SCAN, 480 eV in PBEsol and 570 eV in LAK. The conductance per area, G, is averaged over the electrons' energies at 300 K, with the atoms at rest, and is summed over 962 inequivalent k-points in r²SCAN, which the program refined. With G₁ and G₂ the perfect crystals' ballistic conductances, the specific resistance is 1/G − (1/G₁ + 1/G₂)/2, a formula that takes the arriving electrons' directions to be randomised. 1 fΩ m² is 10⁻¹⁵ Ω m². Those sizes and methods are of the cell with 3.59 guests per nm². The clean boundary has the same cutoffs, in its own repeat.", "structure_found_by": "The clean boundary is flat, ordered and at 0 K. 4,883 trials on interatomic potentials, ranked by the learned potential PET-MAD, proposed its forms. r²SCAN relaxed the best in a periodic bicrystal, whose boundaries are about 12 Å apart, and this is the lowest that ended soundly, or the simplest that ties with it. It was then set between two perfect crystals at r²SCAN's lattice, which were held at the offset of that bicrystal's grains, and r²SCAN relaxed the 24 Å between them again, in a slab with about 7 Å or more of each. At 0.9 guests per nm², a learned potential proposed the guest's sites, r²SCAN relaxed 7 of them, and the lowest sound one was taken. Each denser cell starts from that site in a smaller repeat, with no new search, so it needn't be the lowest form at its coverage, and whether it would form wasn't calculated. Every cell was relaxed as a bicrystal with guests at one of its two boundaries, whose grains could part and slide, and then between perfect crystals as the clean one was. The guests are an ordered array, and not a random one. The dilute guest had no moment over 0.1 μB, so no cell has spin.", "tests": "On 15 ordered grain boundaries in 11 conductors, 25 Å of each crystal in the slab changed the resistance by at most 0.5%. Relaxing a region about 10 Å thicker around each of those boundaries changed its resistance by at most 2%. As a second code, SIESTA with TBtrans repeated 200 of our smaller ordered boundaries in PBEsol, on the same structures and by the same formula. Of those, 95 had a guest, and 183 were drawn at random. It gave no result on 2 more. Our DFT code's whole resistance differed from SIESTA's by a median 1.3%, and by at most 20%. In seven null tests, in which the guest was the host's own atom in a shaken supercell, the resistance came within 1.5% of the clean boundary's, and our margin for a real change is twice that. Without the refined run, what the guests add in the main method moved by a median 0.2% of the clean boundary's resistance, and by at most 3%, in 51 cells of 19 cases. A null test at copper's coherent twin was then 3.6% off, so without that run the margin is 7% at a boundary that reflects under a tenth.", "lab_check": "We found no usable measurement of what a known amount of an impurity adds to a boundary's resistance. On elemental metals' clean boundaries this method missed its lab check, as in earlier studies, since real polycrystals resisted up to several times as much.", "the_dilute_site": {"about": "In r²SCAN, PBEsol and RPBE, on r²SCAN's structures, scaled to each method's lattice, at a fixed length and at 0 K. A negative energy favours the boundary over the guest's lowest site in the bulk. In 20 tests, twice the area moved such an energy by about 0.04 eV on average (3 to 6% of the mean size), and by 0.2 eV at most. The lab check above isn't of these energies.", "sort": "an added atom", "distance_from_the_boundary's_plane_A": 0.97, "segregation_energy_eV": {"r²SCAN": -0.26, "PBEsol": -0.23, "RPBE": -0.2}}, "by_coverage": [{"guests_per_nm2": 0.9, "guests'_spacing_along_their_rows_and_between_those_A": [10.1, 11.0], "doubts": ["Some of these results are doubtful; see the notes after them."], "results": {"r²SCAN": {"specific_resistance_fOhm_m2": 0.269, "conductance_per_fOhm_m2": 0.8819, "perfect_crystal's_ballistic_conductance_per_fOhm_m2": 1.16, "percent_of_channels_reflected": 23.8, "program's_estimate_of_the_k_sum's_error_in_the_conductance_percent": 0.5}, "PBEsol": {"specific_resistance_fOhm_m2": 0.264, "conductance_per_fOhm_m2": 0.8868, "perfect_crystal's_ballistic_conductance_per_fOhm_m2": 1.16, "percent_of_channels_reflected": 23.4, "program's_estimate_of_the_k_sum's_error_in_the_conductance_percent": 0.5}, "LAK": {"specific_resistance_fOhm_m2": 0.281, "conductance_per_fOhm_m2": 0.8719, "perfect_crystal's_ballistic_conductance_per_fOhm_m2": 1.15, "percent_of_channels_reflected": 24.5, "program's_estimate_of_the_k_sum's_error_in_the_conductance_percent": 0.5}}, "clean_boundary's_specific_resistance_fOhm_m2": {"r²SCAN": 0.255, "PBEsol": 0.252, "LAK": 0.264}, "added_resistance_fOhm_m2": {"r²SCAN": 0.015, "PBEsol": 0.012, "LAK": 0.017}, "added_as_percent_of_the_clean": {"r²SCAN": 6, "PBEsol": 5, "LAK": 6}, "agreement": "All 3 methods with a value have it raise the resistance, by 5% to 6%.", "in_r²SCAN": {"guest's_neighbours_within_1.25_times_its_shortest_bonds_A": {"Cu": [1.77, 1.77, 1.8, 1.8, 1.87]}, "widening_over_the_clean_boundary_A": 0.03, "grains'_slide_from_the_start_A": 0.0, "largest_change_in_a_distance_under_3.5_A_from_the_start_A": 0.0, "guest's_Bader_charge_e": -0.29}, "notes_on_the_results": {"doubts": ["In r²SCAN and PBEsol and LAK this cell or the clean one lacks the second, refined self-consistent run, so their difference is less sure."]}}, {"guests_per_nm2": 3.59, "guests'_spacing_along_their_rows_and_between_those_A": [2.5, 11.0], "doubts": ["Some of these results are doubtful; see the notes after them."], "results": {"r²SCAN": {"specific_resistance_fOhm_m2": 0.342, "conductance_per_fOhm_m2": 0.829, "perfect_crystal's_ballistic_conductance_per_fOhm_m2": 1.16, "percent_of_channels_reflected": 28.4, "program's_estimate_of_the_k_sum's_error_in_the_conductance_percent": 0.6}, "PBEsol": {"specific_resistance_fOhm_m2": 0.327, "conductance_per_fOhm_m2": 0.8402, "perfect_crystal's_ballistic_conductance_per_fOhm_m2": 1.16, "percent_of_channels_reflected": 27.5, "program's_estimate_of_the_k_sum's_error_in_the_conductance_percent": 0.6}, "LAK": {"specific_resistance_fOhm_m2": 0.362, "conductance_per_fOhm_m2": 0.8149, "perfect_crystal's_ballistic_conductance_per_fOhm_m2": 1.16, "percent_of_channels_reflected": 29.5, "program's_estimate_of_the_k_sum's_error_in_the_conductance_percent": 0.5}}, "clean_boundary's_specific_resistance_fOhm_m2": {"r²SCAN": 0.255, "PBEsol": 0.252, "LAK": 0.264}, "added_resistance_fOhm_m2": {"r²SCAN": 0.088, "PBEsol": 0.075, "LAK": 0.098}, "added_as_percent_of_the_clean": {"r²SCAN": 34, "PBEsol": 30, "LAK": 37}, "agreement": "All 3 methods with a value have it raise the resistance, by 30% to 37%.", "in_r²SCAN": {"guest's_neighbours_within_1.25_times_its_shortest_bonds_A": {"Cu": [1.78, 1.78, 1.8, 1.81, 1.93]}, "widening_over_the_clean_boundary_A": 0.1, "grains'_slide_from_the_start_A": 0.03, "largest_change_in_a_distance_under_3.5_A_from_the_start_A": 0.07, "guest's_Bader_charge_e": -0.3}, "notes_on_the_results": {"doubts": ["In r²SCAN and PBEsol and LAK this cell or the clean one lacks the second, refined self-consistent run, so their difference is less sure."]}}], "the_boundary": {"about": "In r²SCAN, for the clean boundary in the periodic bicrystal. A bond joins atoms within 3.05 Å. An atom is disturbed if its neighbours lie, as a root mean square, over a tenth of the shortest bond from their places in either grain.", "lattice_constants_A": [3.576, 3.576, 3.576], "energy_J_m2": 0.893, "excess_volume_A3_per_A2": 0.22, "repeat's_area_A2": 27.9, "the_boundary's_plane_is": "a glide plane", "disturbed_atoms_per_nm2": 43.1, "net_bonds_missing_per_nm2": 21.5, "shortest_distances_A": {"bicrystal": {"Cu–Cu": 2.39}, "bulk": {"Cu–Cu": 2.53}}}, "structure_at_3.59_guests_per_nm2": {"guest's_place_among_the_atoms_between_counted_from_0": 27, "repeat_in_the_plane_A": [[2.5284, 0.0, 0.0], [0.0, 11.0209, 0.0]], "lower_crystal": {"fills_the_heights_below_A": -0.303, "vectors_A": [[-2.5284, 0.0, 0.0], [-1.2642, -5.5105, 0.0], [1.2642, 2.0302, 0.8203]], "atoms_A": [["Cu", -0.002, 2.756, 5.849]]}, "atoms_between_A": [["Cu", 1.263, 10.589, 0.104], ["Cu", -0.002, 5.075, 0.104], ["Cu", -0.001, 1.593, 0.926], ["Cu", 1.263, 7.11, 0.921], ["Cu", 1.263, 3.621, 1.745], ["Cu", -0.001, 9.147, 1.741], ["Cu", -0.001, 5.661, 2.557], ["Cu", 1.264, 0.147, 2.573], ["Cu", 1.264, 7.708, 3.374], ["Cu", 0.0, 2.166, 3.396], ["Cu", 0.0, 9.731, 4.219], ["Cu", 1.264, 4.206, 4.194], ["Cu", 1.264, 0.714, 5.059], ["Cu", 0.0, 6.264, 4.996], ["Cu", 0.0, 2.738, 5.843], ["Cu", 1.265, 8.3, 5.842], ["Cu", 1.265, 4.802, 6.607], ["Cu", 0.001, 10.304, 6.732], ["Cu", 0.001, 6.848, 7.435], ["Cu", 1.265, 1.284, 7.538], ["Cu", 0.001, 3.355, 8.245], ["Cu", 1.265, 8.846, 8.343], ["Cu", 1.265, 5.39, 9.014], ["Cu", 0.001, 10.856, 9.278], ["Cu", 0.001, 7.282, 9.935], ["Cu", 1.265, 2.037, 9.963], ["Cu", 0.001, 4.088, 10.65], ["H", 0.002, 1.075, 10.762], ["Cu", 1.266, 9.179, 10.786], ["Cu", 1.265, 6.001, 11.684], ["Cu", 1.266, 0.439, 11.882], ["Cu", 1.266, 3.758, 12.715], ["Cu", 0.002, 9.522, 12.839], ["Cu", 1.267, 7.53, 13.52], ["Cu", 0.002, 1.852, 13.584], ["Cu", 0.003, 5.432, 14.132], ["Cu", 1.267, 10.922, 14.432], ["Cu", 1.267, 3.402, 15.149], ["Cu", 0.003, 8.883, 15.234], ["Cu", 1.267, 6.809, 15.919], ["Cu", 0.003, 1.369, 16.037], ["Cu", 0.003, 4.828, 16.758], ["Cu", 1.267, 10.344, 16.851], ["Cu", 1.267, 2.822, 17.634], ["Cu", 0.003, 8.274, 17.623], ["Cu", 1.267, 6.259, 18.416], ["Cu", 0.003, 0.782, 18.473], ["Cu", 0.003, 4.255, 19.26], ["Cu", 1.268, 9.747, 19.268], ["Cu", 1.268, 2.226, 20.095], ["Cu", 0.004, 7.71, 20.076], ["Cu", 0.004, 0.182, 20.912], ["Cu", 1.268, 5.693, 20.9], ["Cu", 1.268, 9.165, 21.722], ["Cu", 0.004, 3.667, 21.73], ["Cu", 0.004, 7.139, 22.545], ["Cu", 1.268, 1.632, 22.549], ["Cu", 1.268, 5.112, 23.366], ["Cu", 0.004, 10.619, 23.366]], "upper_crystal": {"fills_the_heights_above_A": 23.774, "vectors_A": [[2.5284, 0.0, 0.0], [1.2642, 5.5105, 0.0], [-1.2642, -2.0302, 0.8203]], "atoms_A": [["Cu", 0.004, 8.301, 17.622]]}}, "run_times": ["r²SCAN relaxation between two leads, in our DFT code (94 atoms): 16 s on one H200.", "r²SCAN relaxation of a bicrystal and its third vector, in our DFT code, 2 runs (224 to 225 atoms): 67 to 248 s each on 32 vCPUs (AMD EPYC).", "r²SCAN relaxation between two leads, in our DFT code, in which at least one calculation stopped for want of memory: 454 s on 32 vCPUs (AMD EPYC).", "r²SCAN relaxation between two leads, in our DFT code (377 atoms): 53 s on one H100.", "r²SCAN transmission in our DFT code (521 atoms): 971 s on one H100.", "PBEsol transmission in our DFT code (521 atoms): 918 s on one H100.", "LAK transmission in our DFT code (521 atoms): 2,303 s on one H100.", "r²SCAN transmission in our DFT code, 2 runs (130 to 131 atoms): 831 to 1,870 s each on 32 vCPUs (AMD EPYC, Intel Xeon).", "PBEsol transmission in our DFT code, 2 runs (130 to 131 atoms): 704 to 1,269 s each on 32 vCPUs (AMD EPYC, Intel Xeon).", "LAK transmission in our DFT code, 2 runs (130 to 131 atoms): 1,317 to 1,361 s each on 32 vCPUs (AMD EPYC, Intel Xeon).", "r²SCAN relaxation of a bicrystal and its third vector, in our DFT code, 2 runs (56 to 57 atoms): 37 to 110 s each on 16 vCPUs (Intel Xeon, Intel Xeon 6975P-C).", "r²SCAN relaxation between two leads, in our DFT code (95 atoms): 218 s on 32 vCPUs (AMD EPYC)."]}